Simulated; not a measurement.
{"formula": "Zr2TiNi3PdAs4", "space_group": "Pm", "property": "orbital make-up of the electronic states", "method": {"name": "r²SCAN, with Löwdin's projections of the states", "program": "our DFT code", "known_error": "In our tests on 61 crystals, our DFT code and VASP agreed within 0.05 eV on a centre and 1 point on a share nine times in ten, but another choice of orbitals often changes a share by 10 to 60% of itself, and typically moves a centre by 0.1 eV, or by 0.3 for an early metal's d and 0.7 for a metal's p."}, "notes": ["Our DFT code projects the states on free atoms' orbitals, made orthogonal by Löwdin's method, and our own script averages over energy, so counts and shares are approximate.", "A shell's centre is the mean energy of the middle 80% of its filled states, over all its element's atoms, and its marks are the means around their 10% and 90% points. Its count includes its share of the bonds, so a formally empty shell has one too.", "Energies are from the Fermi level, and states are counted down to −12 eV, or −17 for Zr 4d, Ti 3d, As 4s and As 4p. A shell may have gaps between its marks, so its centre is a mean and needn't be a level. Weight in a distant band can pull a mark far out, and the centre too.", "Densities of states are of both spins, and are converged to about 5%, except beside narrow peaks and in dips. Those at the Fermi level are averaged over about 0.1 eV, so beside a steep edge they take in its tail.", "The rest of the states lies in shells that aren't named, such as most elements' outer s, or in no orbital, as between the atoms. Most metals' empty p shells aren't projected on, so their neighbours' counts and shares take in part of that weight."], "values": {"filled_shells": {"Zr 4d": {"electrons_per_atom": 3.2, "centre_eV": -3.06, "lower_mark_eV": null, "upper_mark_eV": -0.7}, "Ti 3d": {"electrons_per_atom": 2.9, "centre_eV": -2.14, "lower_mark_eV": -5.8, "upper_mark_eV": -0.5}, "Ni 3d": {"electrons_per_atom": 8.9, "centre_eV": -2.17, "lower_mark_eV": -4.0, "upper_mark_eV": -1.0}, "Pd 4d": {"electrons_per_atom": 9.1, "centre_eV": -4.2, "lower_mark_eV": -5.9, "upper_mark_eV": -2.0}, "As 4s": {"electrons_per_atom": 1.6, "centre_eV": -12.17, "lower_mark_eV": -13.0, "upper_mark_eV": -8.3}, "As 4p": {"electrons_per_atom": 3.8, "centre_eV": -4.32, "lower_mark_eV": -6.4, "upper_mark_eV": -1.4}}, "states_at_the_fermi_level_per_eV_per_atom": 0.21, "mean_states_per_eV_per_atom_in_ranges_from_the_fermi_level": {"−1.5 to 0 eV": 0.68, "−0.3 to 0 eV": 0.19, "0 to 0.3 eV": 0.56, "0 to 1.5 eV": 0.62}, "shares_at_the_fermi_level_percent": {"Ti 3d": 27, "Ni 3d": 26, "Zr 4d": 24, "As 4p": 13, "Pd 4d": 4, "As 4s": 1, "the rest": 4}, "states_at_the_fermi_level_per_eV_per_atom_of_its_element": {"Zr 4d": 0.27, "Ti 3d": 0.61, "Ni 3d": 0.2, "Pd 4d": 0.098, "As 4s": 0.006, "As 4p": 0.075}}, "structure": {"cell": {"a": 6.412, "b": 3.812, "c": 7.276, "beta": 90.23}, "sites": [["Zr", "1a", 0, 0, 0], ["Zr", "1b", 0.4598, 0.5, 0.4907], ["Ti", "1a", 0.5117, 0, 0.862], ["Ni", "1a", 0.1184, 0, 0.6282], ["Ni", "1a", 0.6022, 0, 0.2372], ["Ni", "1b", 0.8296, 0.5, 0.7391], ["Pd", "1b", 0.3345, 0.5, 0.1163], ["As", "1a", 0.2029, 0, 0.3186], ["As", "1a", 0.751, 0, 0.5577], ["As", "1b", 0.217, 0.5, 0.7918], ["As", "1b", 0.721, 0.5, 0.0662]], "relaxed_in": "r²SCAN", "starting_structure": "a calculated one from the Open Quantum Materials Database"}, "ground_state": {"method": "r²SCAN", "program": "our DFT code", "energy_above_hull_meV_per_atom": 55, "magnetic_order": "none"}, "notes_on_the_results": {"notes": ["Part of Zr 4d lies far down, among the s bands, which pull its lower mark down to −8.0 eV, so that isn't given as a value.", "Within 1.5 eV of the Fermi level the density of states, per eV and atom and averaged over about 0.1 eV, is highest (1.17) at the lower end of that range. Within 1.5 eV of the Fermi level it is lowest (0.17) at −0.10 eV."]}, "run_times": {"this_property": ["Our DFT code, r²SCAN single point with density of states (11 atoms, 270 k-points, 1,530-point k-mesh for the density of states): 2.2 min on 16 vCPUs (Intel Xeon)."]}}